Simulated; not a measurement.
{"formula": "KMnF3", "space_group": "Pnma", "property": "orbital make-up of the electronic states", "method": {"name": "r²SCAN+U (U = 1.7 eV on Mn), with Löwdin's projections of the states", "program": "our DFT code", "known_error": "In our tests on eleven compounds of Cr to Ni, VASP's U, which acts on other orbitals than our DFT code's, gave the d states 1 to 9 points more of the valence edge, in one made the lowest empty state another band's, and moved the d states' centre up by up to 0.4 eV and the anion's p down by up to 0.6 in the five where those were compared, while another choice of orbitals often changes a share by 10 to 60% of itself."}, "notes": ["Our DFT code projects the states on free atoms' orbitals, made orthogonal by Löwdin's method, and our own script averages over energy, so counts and shares are approximate.", "A shell's centre is the mean energy of the middle 80% of its filled states, over all its element's atoms, and its marks are the means around their 10% and 90% points. Its count includes its share of the bonds, so a formally empty shell has one too.", "What a shell has below the lowest energy that is counted, as in the 2s bands of N, O and F, is left out, so its count can be short.", "Energies are from the valence-band top, and states are counted down to −12 eV, or −17 for K 3p. A shell may have gaps between its marks, so its centre is a mean and needn't be a level. Weight in a distant band can pull a mark far out, and the centre too.", "The U lowers the filled states of the shell that it acts on and raises the empty ones, so these figures depend on its size.", "The shares of the highest filled and the lowest empty state are means over any states that are degenerate with them. Those within 0.3 eV can differ, since a flatter band nearby can outweigh that state.", "The remaining notes are on the crystal's structure and ground state.", "In our tests on five chlorides and bromides, the gap in r²SCAN with a U was up to 1.5 eV too narrow. We have tested no fluoride, whose gap may be several eV too narrow.", "r²SCAN+U can choose the wrong magnetic order, or give one to a crystal that really has none."], "caution": "Some of these results are doubtful; see the notes after them.", "values": {"filled_shells": {"K 3p": {"electrons_per_atom": 6.0, "centre_eV": -12.42, "lower_mark_eV": -12.5, "upper_mark_eV": -12.4}, "Mn 3d": {"electrons_per_atom": 5.2, "centre_eV": -1.57, "lower_mark_eV": -5.0, "upper_mark_eV": 0.0}, "F 2p": {"electrons_per_atom": 5.8, "centre_eV": -4.16, "lower_mark_eV": -5.4, "upper_mark_eV": -2.8}}, "shares_within_0.3_eV_of_the_valence_band_top_percent": {"Mn 3d": 74, "F 2p": 23, "the rest": 3}, "shares_within_0.3_eV_of_the_conduction_band_bottom_percent": {"F 2p": 2, "the rest": 98}, "shares_of_the_highest_filled_state_percent": {"Mn 3d": 72, "F 2p": 26, "the rest": 2}, "shares_of_the_lowest_empty_state_percent": {"the rest": 100}}, "structure": {"cell": {"a": 5.898, "b": 8.363, "c": 5.916}, "sites": [["K", "4c", 0.0125, 0.25, 0.4984], ["Mn", "4a", 0, 0, 0], ["F", "4c", 0.4958, 0.25, 0.5393], ["F", "8d", 0.2271, 0.5201, 0.7272]], "relaxed_in": "r²SCAN+U (U = 1.7 eV on Mn)", "starting_structure": "a calculated one from the Materials Project"}, "ground_state": {"method": "r²SCAN+U", "program": "our DFT code", "energy_above_hull_meV_per_atom": 0, "magnetic_order": "antiferromagnetic"}, "notes_on_the_results": {"notes": ["The highest energy at which K 3p holds most of the states is −12.34 eV, and the next band begins 6.00 eV above that.", "The rest of the states lies in shells that aren't named, such as most elements' outer s, or in no orbital, as between the atoms. At the conduction-band bottom it is so large that the named shells are a poor description. Most metals' empty p shells aren't projected on, so their neighbours' counts and shares take in part of that weight.", "The remaining notes are on the crystal's structure and ground state.", "The crystal's relaxation began in space group P2_1/m with 20 atoms in the primitive cell, and ended within 0.03 Å of the higher symmetry of space group Pnma."]}, "run_times": {"this_property": ["Our DFT code, r²SCAN+U single point with density of states (20 atoms, 75 k-points, 700-point k-mesh for the density of states, spin-polarised): 2.8 min on 16 vCPUs (AMD EPYC)."]}}